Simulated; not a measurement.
{"formula": "BaGa2As2", "space_group": "P2_1/c", "property": "point defect", "of": {"defect": "S on As's site", "site": ["As", "4e", 0.2881, 0.1106, 0.9695]}, "method": {"name": "r²SCAN+rVV10 supercell at one k-point, searched from several starting structures in PBEsol, corrected for its size, and set against HSE06's band edges", "program": "VASP 6.6.1, with our DFT code for the band edges and the permittivity, and pydefect 0.10.1 for the correction", "known_error": "Twenty donors' levels were 0.15 eV from measured ones on average, but the seven deeper than 0.1 eV were 0.4 off and the worst 1.4; formation energies were 0.5 eV off for Schottky and Frenkel pairs, nearly all in halides, and a like calculation of neutral oxygen vacancies was 0.8 eV off."}, "notes": ["Charges from +1 to −3 were calculated, in a supercell of 60 atoms whose images lie 9.9 Å apart. There, at one mean-value k-point, away from Γ, VASP relaxed 20 defect structures with PBEsol, and then, with r²SCAN+rVV10, the best at each charge that the defect held. A relaxation stops, often at its first step in the second functional, once it is predicted to gain under 4 meV more in the first or 8 meV in the second, and that gain is counted. One that runs out of steps may have up to 50 meV left. The size correction (after Kumagai and Oba) uses a static permittivity of 18 to 21 by axis. Of two sites it is on the one that is lowest at a charge of +1, by 0.09 eV in PBEsol. Its other charges were started only there, and on another site its levels may differ.", "Only the nearest neighbours are listed, so longer bonds may be left out.", "The remaining notes are on the crystal's structure and ground state.", "The gap in r²SCAN+rVV10 is typically 20 to 30% too narrow, by our tests."], "caution": "Some of these results are doubtful; see the notes after them.", "structure": {"cell": {"a": 7.475, "b": 9.888, "c": 7.627, "beta": 115.39}, "sites": [["Ba", "4e", 0.0867, 0.1009, 0.2808], ["Ga", "4e", 0.4378, 0.0137, 0.7593], ["Ga", "4e", 0.4446, 0.7101, 0.8691], ["As", "4e", 0.2351, 0.6805, 0.0488], ["As", "4e", 0.2881, 0.1106, 0.9695]], "relaxed_in": "r²SCAN+rVV10", "starting_structure": "a measured one from the Crystallography Open Database"}, "values": {"host_band_gap_eV": 1.73, "stable_charges": [1, -1], "further_charges_may_be_stable": true, "transition_levels": [{"charges": "+1/-1", "above_valence_band_eV": 1.25, "below_conduction_band_eV": 0.48}], "formation_energy_with_fermi_level_at_valence_band_top_eV": {"+1": 0.45, "0": 1.76, "-1": 2.95, "-3": 6.53}, "formation_energy_with_fermi_level_in_mid_gap_eV": 1.32, "growth_for_these_energies": {"favours_the_defect": "most", "chemical_potentials_from_elements_at_0_K_eV": {"S": -2.59, "As": -0.8}, "in_equilibrium_with": ["solid GaAs from the Materials Project", "solid BaGa₄ from the Materials Project", "solid BaS from the Materials Project"]}, "capture_of_a_carrier": {"charge_before": -1, "captures": "hole", "zero_phonon_line_eV": 1.19, "relaxation_energy_eV": 0.73, "mean_phonon_energy_meV": 13, "huang_rhys_factor": 58.0, "classical_barrier_to_nonradiative_capture_eV": 0.07, "emission_peak_if_radiative_eV": 0.47, "emission_width_at_300_K_eV": 0.46}}, "ground_state": {"method": "r²SCAN+rVV10", "program": "our DFT code", "energy_above_hull_meV_per_atom": 0, "magnetic_order": "none"}, "notes_on_the_results": {"notes": ["Aligned by the mean electrostatic potential, HSE06's valence-band top lies 0.13 eV below r²SCAN+rVV10's, and its conduction-band bottom 0.15 eV above r²SCAN+rVV10's, whose gap is 1.45 eV with the supercell's settings. Unless it is said below, a deep level stays put while those edges move, so its depth changes by that edge's shift.", "The level (+1/−1) takes more than one electron at once, but there the charge 0 lies 0.05 eV higher, so near that a negative U isn't shown.", "At a charge of +1, it has 3 Ga at 2.49 to 2.58 Å, where As had 3 Ga at 2.51 to 2.56 Å. At a charge of −1, it has 1 Ga at 2.31 Å, where As had 3 Ga at 2.51 to 2.56 Å (of which 2 Ga are now 3.28 Å away), and lies 0.9 Å off the site.", "At a charge of −3 it or the atoms near it can rearrange, but the best such structure that was found misses being stable by 0.12 eV where it comes nearest: it has 2 Ga at 2.35 to 2.75 Å and 1 Ba at 2.85 Å, where As had 3 Ga at 2.51 to 2.56 Å (of which 1 Ga is now 3.19 Å away), and lies 1.0 Å off the site, and one Ga atom has moved 0.8 Å towards the defect's site.", "At a charge of −1 the defect can capture a hole from the valence-band top, which frees 1.19 eV. The atoms then move, by 12.2 amu^½ Å in mass-weighted distance, and give 0.73 eV to phonons, so the emission peaks at 0.47 eV. Of that relaxation, 0.06 eV is the correction for the cell's size, mostly for the ions' polarisation beyond it. The motion and its forces are only those within the cell. By the forces that set off that motion, the phonons' mean energy is 13 meV, and so the Huang–Rhys factor is 58. That makes the band 0.23 eV wide at half its height in the cold, and 0.46 eV at 300 K. The two states' parabolas cross 0.07 eV up, which is the classical barrier to capture without light. Any error in HSE06's gap passes into these energies. This capture is at the level (0/−1), 1.19 eV above the valence-band top and 0.54 eV below the conduction-band bottom. That isn't among the levels above, since the state at a charge of 0 misses being stable by 0.05 eV where it comes nearest. In that state, with one unpaired electron and 36% of the atoms' spin on one Ga, it has 2 Ga at 2.45 Å, where As had 3 Ga at 2.51 to 2.56 Å (of which 1 Ga is now 3.03 Å away), and lies 0.3 Å off the site. Stiff modes rule the phonons' mean energy, so the Huang–Rhys factor is a lower bound. In our tests in GaN, this method's emission peaks were 0.15 to 0.9 eV too low.", "These numbers aren't settled, and are only for information. With the Fermi level at the valence-band top, the formation energy came out at 4.74 eV at a charge of −2.", "The remaining notes are on the crystal's structure and ground state.", "Learned potentials relaxed some other structures of this formula and put them higher, and DFT didn't calculate them, so one may still be lower."]}, "run_times": {"this_property": ["Our DFT code, r²SCAN single point, 2 runs (20 atoms): 14 s (3×3×3 k-mesh) and 37 s (90 k-points) on 4 vCPUs.", "Our DFT code, r²SCAN single point with band energies, 4 runs (20 atoms): from 20 s (3×3×3 k-mesh, bands at 26 k-points) to 63 s (3×3×3 k-mesh, bands at 44 k-points) on 4 vCPUs, summing to 2.4 min.", "Our DFT code, r²SCAN single point with band energies, 2 runs (20 atoms, 3×3×3 k-mesh): 9 s (bands at 17 k-points) and 13 s (bands at 44 k-points) on 16 vCPUs (AMD EPYC).", "Our DFT code, HSE06 single point with band energies (20 atoms, 3×3×3 k-mesh, bands at 4 k-points): 3.0 min on 32 vCPUs (AMD EPYC).", "Our DFT code, r²SCAN DFPT Γ-point phonons, permittivity and Born charges with their ground state (20 atoms, 45 k-points, 144-point k-mesh for the density and further k-points of its own for the field's response): 14 s on one H100 GPU.", "pydefect, finite-size charge corrections, 27 runs: 2 to 4 s each on 4 vCPUs (AMD EPYC), summing to 74 s.", "Its runs, timed or not, include those on the perfect crystal, and any on an element, but not those behind its hull of competing phases."]}}